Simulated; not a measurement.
{"material": "amorphous Si₆₇H₃₃ at 1.836 g/cm³", "nominal_atomic_percent": {"H": 33.0, "Si": 67.0}, "how_its_cells_were_made": "Learned potentials (NEPs) cooled 6 melts of about 129 atoms (starting temperature 2100 to 2400 K) at 4.7 to 21 K/ps, at the stated density. Of several coolings of each, the amorphous one of lowest energy was annealed by the learned potential PET-MAD. The amorphous ones were 6 from NEP89. VASP, in r²SCAN+rVV10 without spin, then relaxed each glass's atoms at 0 K. Springs hindered gas molecules from forming while it was hot. The density is an input. So fast a quench leaves far more dangling bonds than a real film has, and the composition may really crystallise or unmix.", "caution": "Some of these results are doubtful; see the notes after them.", "remarks": ["Some of these results are doubtful; see the notes after them."], "cell": "Number 1 of 4. One cell's values scatter about the glass's.", "atoms_in_the_cell": {"H": 42, "Si": 86}, "structure": {"method": "A learned potential's quench, last relaxed in r²SCAN+rVV10 by our DFT code.", "cubic_cell_side_angstrom": 13.051, "positions_angstrom": {"H": [[11.01, 9.6, 3.47], [11.59, 6.72, 12.51], [6.87, 10.3, 5.97], [12.81, 10.53, 0.55], [10.57, 5.88, 1.41], [6.41, 7.34, 0.56], [11.4, 10.55, 11.21], [9.53, 7.33, 5.25], [10.39, 10.68, 9.02], [9.54, 2.7, 12.45], [7.54, 1.09, 6.27], [10.63, 10.48, 6.65], [7.29, 3.24, 11.39], [8.71, 5.68, 3.37], [6.29, 10.65, 8.97], [4.38, 9.14, 8.69], [10.32, 8.47, 8.06], [9.59, 3.57, 2.48], [7.31, 2.26, 0.27], [7.62, 12.41, 1.52], [6.57, 10.84, 12.9], [8.02, 9.04, 3.64], [0.33, 8.05, 0.64], [8.19, 6.32, 1.16], [6.3, 7.87, 4.8], [5.85, 10.42, 1.54], [6.27, 11.92, 10.82], [9.85, 11.89, 0.27], [8.78, 5.54, 11.71], [7.61, 8.61, 7.27], [7.53, 5.74, 4.98], [9.1, 11.94, 5.14], [8.15, 12.47, 11.69], [8.78, 12.76, 7.8], [12.09, 12.37, 12.77], [9.46, 5.39, 6.66], [0.83, 5.57, 8.44], [10.24, 7.81, 2.81], [9.63, 2.44, 6.49], [3.6, 4.12, 0.29], [9.24, 7.81, 11.11], [11.57, 3.75, 0.02]], "Si": [[2.55, 1.77, 9.94], [1.04, 5.03, 1.25], [10.43, 1.58, 12.02], [3.08, 11.14, 9.14], [4.88, 1.78, 5.0], [11.39, 7.45, 7.77], [5.82, 3.49, 11.29], [12.83, 1.39, 5.67], [1.97, 7.91, 3.15], [10.94, 12.88, 0.51], [5.32, 11.61, 8.34], [8.9, 6.47, 10.54], [6.67, 5.7, 6.18], [12.54, 13.01, 9.45], [6.54, 7.59, 7.51], [12.97, 12.65, 7.14], [4.18, 0.12, 12.64], [10.95, 3.35, 3.06], [1.14, 9.8, 9.37], [3.99, 9.87, 11.15], [9.34, 12.91, 4.04], [2.22, 6.14, 8.49], [1.8, 12.72, 12.69], [6.81, 8.18, 3.43], [1.63, 12.65, 10.32], [3.79, 4.57, 7.82], [5.38, 0.04, 3.51], [4.4, 3.86, 3.92], [5.01, 4.59, 0.18], [1.18, 10.84, 0.91], [0.25, 7.14, 1.81], [9.24, 13.02, 10.85], [10.38, 6.33, 5.96], [0.81, 4.78, 4.98], [5.43, 10.62, 6.22], [0.24, 3.36, 6.92], [6.03, 0.73, 8.82], [12.03, 10.62, 3.85], [0.97, 1.74, 0.43], [2.25, 11.59, 4.66], [11.36, 12.65, 2.83], [12.04, 10.7, 6.22], [7.24, 3.89, 7.58], [5.05, 6.91, 0.1], [6.72, 2.2, 1.64], [5.74, 4.6, 9.23], [4.55, 1.16, 1.64], [7.58, 6.13, 2.51], [5.53, 11.37, 11.98], [2.7, 6.65, 10.67], [2.41, 9.3, 12.78], [11.46, 3.67, 8.68], [2.23, 12.09, 6.98], [12.42, 3.34, 1.19], [11.63, 5.26, 4.28], [1.62, 0.78, 4.3], [9.33, 2.81, 7.91], [12.52, 6.52, 11.36], [2.39, 6.59, 5.09], [4.4, 5.35, 5.67], [11.17, 6.7, 2.49], [6.62, 6.73, 9.67], [3.57, 8.17, 1.43], [1.06, 8.28, 11.13], [2.37, 1.87, 2.3], [10.88, 11.49, 10.17], [2.18, 4.03, 3.11], [4.73, 1.51, 10.72], [4.83, 7.66, 10.97], [1.18, 10.15, 3.22], [0.14, 8.96, 7.4], [7.52, 0.27, 2.7], [2.99, 1.14, 6.18], [1.34, 5.15, 11.94], [2.36, 2.71, 7.79], [12.13, 2.14, 10.41], [5.13, 9.56, 2.51], [6.37, 1.88, 6.78], [4.49, 8.74, 7.26], [4.47, 11.11, 4.19], [8.43, 0.75, 8.82], [6.06, 4.32, 2.29], [1.14, 2.87, 11.41], [2.26, 7.92, 6.98], [11.01, 1.4, 4.27], [11.1, 5.91, 9.53]]}}, "density": {"method": "It's an input.", "g_per_cm3": 1.84}, "pressure": {"method": "The static pressure at that density, in r²SCAN+rVV10 by our DFT code.", "known_error": "It was within 1.5 GPa of VASP's in 19 films. It depends on the quench, and isn't a prediction of a deposited film's stress.", "gpa": 0.1}, "thermal_conductivity": {"method": "Calculated by the harmonic theory of Allen and Feldman, in r²SCAN+rVV10 without spin, by our plane-wave PAW DFT code. That relaxed the cell's atoms again at its volume, to 0.003 eV/Å, and found its force constants by perturbation theory, at 500 eV and the k-point (¼, ¼, ¼). They were interpolated to 4×4×4 wavevectors. The long-ranged forces of the Born charges are left out in this cell, and the levels there are smeared by 0.05 eV. A mode's diffusivity sums its couplings to the others by the heat flux, and we gave that sum's delta function a Gaussian's standard deviation of 1.1 meV, which is four spacings of the lower half of the modes. The modes have Bose–Einstein statistics, and the structure is frozen at every temperature. Anharmonicity, the long free paths of sound waves, any electrons' heat and a film's interfaces are left out.", "known_error": "It failed its check, and can read far too low. For 17 films of silicon nitride, silicon and carbon at room temperature, it gave a median 0.7 of the measured value, and 0.4 to 1.0 for eight in ten. It told them apart no better than one constant does. Hydrogenated silicon came out at a third of the measured value, and a bulk diamond-like carbon at under a tenth. Three carbon films read 0.8 to 1.5 at room temperature, and 0.4 to 0.9 at 100 K.", "cautions": ["Some of these results are doubtful; see the notes after them."], "at_300_k_w_per_m_k": 0.494, "along_x_y_and_z_at_300_k_w_per_m_k": [0.357, 0.522, 0.604], "by_temperature_w_per_m_k": {"100 K": 0.303, "150 K": 0.39, "200 K": 0.441, "250 K": 0.474, "300 K": 0.494, "400 K": 0.518, "500 K": 0.531, "600 K": 0.538}, "notes_on_the_results": {"cautions": ["In this cell, halving or doubling the Gaussian changes the value at 100 K by 11%.", "Its response to a field was very uneven, or off by over 10% by the program's estimate, so it was run again without the field."]}}, "notes_on_the_results": {"caution": ["Some or all of this glass's cells have partly unmixed, into domains about as wide as a cell. So the values can depend on the cell's size, and needn't be a uniform glass's."], "remarks": ["At this density 2 of the 6 melts ended with a large hole, or with no network that runs through the cell in all three directions, and are left out."]}, "run_times": ["r²SCAN+rVV10 relaxation, perturbation theory with a field and Allen–Feldman sums in our DFT code (128 atoms): 2,043 s on 16 vCPUs (AMD EPYC).", "r²SCAN+rVV10 relaxation, perturbation theory and Allen–Feldman sums in our DFT code (128 atoms): 1,731 s on 16 vCPUs (AMD EPYC)."]}